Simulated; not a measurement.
{"formula": "C4H2BrIN2", "space_group": "Pnma", "property": "electric field gradients and quadrupole couplings", "method": {"name": "r²SCAN+rVV10", "program": "dft", "known_error": "In our tests on 74 crystals, 83 quadrupole couplings of various elements lay typically 10% from the measured ones, and within 25% four times in five, though small ones can be far off."}, "notes": ["The gradients are for atoms at rest. Vzz is the tensor's principal value of largest size. A coupling is the size of eQVzz/h, for the isotope's tabulated quadrupole moment Q (Stone, IAEA, INDC(NDS)-0833, 2021). A site's number counts its element's sites in the structure's order.", "Spin–orbit coupling is left out, which can move the gradients at and beside I. In our tests it moved some heavy elements' by next to nothing, and Bi's in Bi₂Se₃ by over half.", "Our tests had no ²H, and no ¹⁴N in a molecule. Where water or a CH₃, NH₃ or NH₄ group turns, a measured coupling is an average, and can be far smaller.", "The remaining notes are on the crystal's structure and ground state.", "In a crystal of molecules, the gap in r²SCAN+rVV10 was typically 35 to 45% narrower than by G₀W₀ in our tests."], "structure": {"cell": {"a": 6.054, "b": 6.48, "c": 15.994}, "sites": [["C", "4c", 0.0182, 0.25, 0.0053], ["C", "4c", 0.1177, 0.25, 0.9271], ["C", "4c", 0.3467, 0.25, 0.9234], ["C", "4c", 0.3556, 0.25, 0.0646], ["H", "4c", 0.3393, 0.25, 0.4883], ["H", "4c", 0.4357, 0.25, 0.8646], ["N", "4c", 0.1393, 0.25, 0.0752], ["N", "4c", 0.4671, 0.25, 0.9933], ["I", "4c", 0.0501, 0.25, 0.3257], ["Br", "4c", 0.4453, 0.25, 0.6707]], "relaxed_in": "r²SCAN+rVV10", "starting_structure": "a measured one from the Crystallography Open Database"}, "values": {"sites": {"C1": {"Vzz_1e21_V_per_m2": 3.59, "asymmetry": 0.7}, "C2": {"Vzz_1e21_V_per_m2": -3.23, "asymmetry": 0.54}, "C3": {"Vzz_1e21_V_per_m2": 3.38, "asymmetry": 0.61}, "C4": {"Vzz_1e21_V_per_m2": -1.65, "asymmetry": 0.73}, "H1": {"Vzz_1e21_V_per_m2": 2.55, "asymmetry": 0.05, "isotope": "2H", "quadrupole_coupling_size_MHz": 0.176, "highest_NQR_line_MHz": 0.135}, "H2": {"Vzz_1e21_V_per_m2": 2.78, "asymmetry": 0.07, "isotope": "2H", "quadrupole_coupling_size_MHz": 0.192, "highest_NQR_line_MHz": 0.147}, "N1": {"Vzz_1e21_V_per_m2": -9.75, "asymmetry": 0.2, "isotope": "14N", "quadrupole_coupling_size_MHz": 4.82, "highest_NQR_line_MHz": 3.85}, "N2": {"Vzz_1e21_V_per_m2": -9.34, "asymmetry": 0.15, "isotope": "14N", "quadrupole_coupling_size_MHz": 4.62, "highest_NQR_line_MHz": 3.64}, "I": {"Vzz_1e21_V_per_m2": 109, "asymmetry": 0.15, "isotope": "127I", "quadrupole_coupling_size_MHz": 1807, "highest_NQR_line_MHz": 540}, "Br": {"Vzz_1e21_V_per_m2": 77.6, "asymmetry": 0.04, "Vzz_axis": "towards a neighbouring C", "isotope": "79Br", "quadrupole_coupling_size_MHz": 579, "highest_NQR_line_MHz": 290}}}, "ground_state": {"method": "r²SCAN+rVV10", "program": "dft", "energy_above_hull_meV_per_atom": 366, "magnetic_order": "none"}, "notes_on_the_results": {"notes": ["Among the atoms of Br, Vzz lies along 2 different directions.", "By Löwdin's projections, Br's p orbital along the axis of Vzz holds 1.18 electrons, and the two across it 1.94 each on average. These counts move charge from anions to cations, so they compare only between sites with like neighbours, and to about 0.03 electron. In our tests such counts followed large changes of a gradient, but not always those of about 10%.", "The remaining notes are on the crystal's structure and ground state.", "Its volume ends 6% smaller than in the measured structure from which it began. The calculation leaves out thermal and zero-point expansion."]}, "run_times": {"this_property": ["r²SCAN+rVV10 single point with electric field gradients (40 atoms, 60 k-points): 14 s on 16 vCPUs (AMD EPYC).", "r²SCAN+rVV10 single point (40 atoms, 60 k-points): 22 s on 16 vCPUs (AMD EPYC).", "Together these used 9.6 vCPU-minutes."]}}